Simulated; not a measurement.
{"formula": "CsPbCuF6", "space_group": "Imma", "property": "refractive index and optical absorption", "method": {"name": "r²SCAN by independent particles, moved to HSE06's gap, without excitons, local fields, phonons or spin–orbit coupling", "program": "dft", "known_error": "We have no test on magnets, and in our tests on 54 other crystals with direct gaps over 1.2 eV, it missed the refractive index measured below the gap by 3% on average."}, "notes": ["The onsets share the error of HSE06's gap. In our tests on 44 magnetic insulators of 3d metals, HSE06 missed the measured gap, mostly an edge of absorption, by 0.7 eV on average, and was usually too wide.", "The remaining notes are on the crystal's structure and ground state.", "r²SCAN can choose the wrong magnetic order, or give one to a crystal that really has none."], "caution": "Some of these results are doubtful; see the notes after them.", "values": {"refractive_index_at_long_wavelengths": 1.8, "electronic_permittivity": 3.24, "refractive_index_at_589_nm": 2.11, "refractive_index_at_589_nm_by_polarisation": {"along a": 2.29, "along b": 1.88, "along c": 2.17}, "birefringence_at_long_wavelengths": 0.073, "birefringence_at_589_nm": 0.415, "abbe_number": null, "onset_of_direct_absorption_at_1_per_μm_eV": 1.6, "onset_above_band_gap_eV": 0.09, "onset_of_direct_absorption_at_10_per_μm_eV": 2.25, "direct_absorption_at_589_nm_per_μm": 3.4, "efficiency_of_an_ideal_solar_cell_0.5_μm_thick_by_direct_absorption_percent": 25.7}, "structure": {"cell": {"a": 7.454, "b": 8.176, "c": 10.387}, "sites": [["Cs", "4e", 0, 0.25, 0.597], ["Pb", "4a", 0, 0, 0], ["Cu", "4c", 0.25, 0.25, 0.25], ["F", "4e", 0, 0.25, 0.2114], ["F", "4e", 0, 0.25, 0.8823], ["F", "16j", 0.2262, 0.0871, 0.3773]], "relaxed_in": "r²SCAN", "starting_structure": "a calculated one from the Alexandria database"}, "ground_state": {"method": "r²SCAN", "program": "dft", "energy_above_hull_meV_per_atom": 51, "magnetic_order": "antiferromagnetic"}, "notes_on_the_results": {"notes": ["Every transition is moved up by 1.25 eV, which makes the least direct gap 1.51 eV, as in HSE06. That is also its band gap.", "The transition across r²SCAN's least direct gap is forbidden or nearly so: its Kane energy 2|p|²/m is under 0.01 eV. No transition at that point up to 3.0 eV higher has a mean Kane energy of 1 eV.", "Some polarisation reaches 1 per μm at 1.57 eV, and at 1.81 eV all of them do, a spread of 0.24 eV. By axis, it is first reached at 1.81 eV along a, 1.57 eV along b and 1.79 eV along c.", "Up to 9 eV, the mean ε₂, smoothed by 0.1 eV, has 7 peaks, of which the lowest in energy and the most prominent are 2.1 at 2.4 eV, 2.4 at 3.5 eV, 1.7 at 4.5 eV and 2.4 at 8.4 eV.", "Light of 589 nm lies above the direct gap, so the index there is the real part of a complex one, which we haven't tested and which can change fast with the wavelength. The mean index doesn't rise from 656 nm to 486, where it is 1.96 and 1.58, so it has no Abbe number.", "Sunlight (AM1.5G) offers 28.8 mA/cm² above the band gap of 1.51 eV, of which a film 500 nm thick on a mirror, with no reflection at its front, absorbs 23.2. With only the radiative loss of a perfect absorber with that gap, a film's efficiency would be 25.7%. That is as uncertain as the absorption near the edge.", "The shift exceeds the gap that it corrects, so the strength of the absorption near the edge is uncertain. Where that absorption is strong, the index is uncertain too, even at long wavelengths. In a magnet one shift for all transitions is crude, and those within an ion's own shell, which colour many such crystals, are missing. If p, d or f levels of Pb form a band edge, spin–orbit coupling mixes them, which can brighten a weak or forbidden transition, though not one that parity forbids, and can shrink the spread between polarisations.", "The remaining notes are on the crystal's structure and ground state.", "Against the structure on which the magnetic orders were first compared, the lowest one's relaxation strains the crystal by up to 2.3% and shifts atoms by up to 0.07 Å.", "The ground state's band edges weren't searched for again with spin–orbit coupling, so its gap with that may be too wide.", "Without a U, the gap in r²SCAN of a compound with moments on an open d shell can be several times too narrow."]}, "run_times": {"this_property": ["HSE06 single point with band energies (36 atoms, 18 k-points, bands at 6 k-points, spin-polarised): 48 s on 32 vCPUs (AMD EPYC).", "r²SCAN single point with independent-particle optics (36 atoms, 144 k-points, 36-point k-mesh for the optics, 294 bands, k·p interpolation between the k-points, spin-polarised): 5.0 min on 16 vCPUs (Intel Xeon).", "r²SCAN single point with independent-particle optics (36 atoms, 144 k-points, 1 k-point for the optics, 43 empty bands, spin-polarised): 58 s on 16 vCPUs (AMD EPYC).", "Together these used 2.0 vCPU-hours."]}}